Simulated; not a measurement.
{"formula": "ZnBeS2", "space_group": "Pmn2_1", "property": "infrared spectrum", "method": {"name": "r²SCAN, from the harmonic vibrations at Γ and the Born charges", "program": "dft", "known_error": "In our tests of r²SCAN on 200 measured infrared and Raman lines of 41 crystals, half of the frequencies were within 1.6% and nine in ten within 7%, soft ones worst, but no intensity was compared with a measurement."}, "notes": ["By symmetry, the optical modes are 4A2, seen in Raman spectra alone; and 7A1 + 3B1 + 7B2, seen in both Raman and infrared spectra.", "Only a few kinds of bond are examined in naming a mode's motion, so it may also stretch others.", "The lines are at their harmonic, transverse frequencies. Stability away from Γ wasn't calculated. Intensities are areas, averaged over directions and for a mole of the formula as it's written. A relative one has the largest as 100, and is null where symmetry forbids the line. Brackets give the direction of the field that is absorbed. Only the main shares of the kinetic energy are given.", "The remaining notes are on the crystal's structure and ground state.", "The gap in r²SCAN is typically 20 to 30% too narrow, by our tests."], "caution": "Some of these results are doubtful; see the notes after them.", "values": {"infrared_active_lines": 17, "strongest_line_cm-1": 476, "its_intensity_km_per_mol": 483, "total_intensity_km_per_mol": 1802, "highest_polar_longitudinal_frequency_cm-1": 610, "lines": [{"frequency_cm-1": 89, "symmetry": "A2", "relative_intensity": null, "raman_active": true, "kinetic_energy": "Zn 78%, S 22%"}, {"frequency_cm-1": 117, "symmetry": "A1 (∥ c)", "relative_intensity": 0, "raman_active": true, "kinetic_energy": "Zn 79%, S 19%"}, {"frequency_cm-1": 126, "symmetry": "B1 (∥ a)", "relative_intensity": 2, "raman_active": true, "kinetic_energy": "S 58%, Zn 28%"}, {"frequency_cm-1": 148, "symmetry": "B2 (∥ b)", "relative_intensity": 0, "raman_active": true, "kinetic_energy": "Zn 77%, S 20%"}, {"frequency_cm-1": 192, "symmetry": "A1 (∥ c)", "relative_intensity": 6, "raman_active": true, "kinetic_energy": "S 49%, Zn 38%"}, {"frequency_cm-1": 205, "symmetry": "A2", "relative_intensity": null, "raman_active": true, "kinetic_energy": "S 78%, Be 19%"}, {"frequency_cm-1": 224, "symmetry": "B2 (∥ b)", "relative_intensity": 12, "raman_active": true, "kinetic_energy": "Zn 49%, S 45%"}, {"frequency_cm-1": 279, "symmetry": "A1 (∥ c)", "relative_intensity": 2, "raman_active": true, "kinetic_energy": "S 81%"}, {"frequency_cm-1": 302, "symmetry": "B1 (∥ a)", "relative_intensity": 23, "raman_active": true, "kinetic_energy": "S 75%, Zn 25%"}, {"frequency_cm-1": 314, "symmetry": "A1 (∥ c)", "relative_intensity": 0, "raman_active": true, "kinetic_energy": "S 84%, Zn 16%"}, {"frequency_cm-1": 318, "symmetry": "B2 (∥ b)", "relative_intensity": 13, "raman_active": true, "kinetic_energy": "S 85%"}, {"frequency_cm-1": 318, "symmetry": "A2", "relative_intensity": null, "raman_active": true, "kinetic_energy": "S 81%, Zn 19%"}, {"frequency_cm-1": 339, "symmetry": "A1 (∥ c)", "relative_intensity": 23, "raman_active": true, "kinetic_energy": "S 84%"}, {"frequency_cm-1": 341, "symmetry": "B2 (∥ b)", "relative_intensity": 1, "raman_active": true, "kinetic_energy": "S 86%"}, {"frequency_cm-1": 353, "symmetry": "B2 (∥ b)", "relative_intensity": 1, "raman_active": true, "kinetic_energy": "S 98%"}, {"frequency_cm-1": 433, "symmetry": "A2", "relative_intensity": null, "raman_active": true, "kinetic_energy": "Be 80%, S 20%", "motion": "stretches Be–S"}, {"frequency_cm-1": 476, "symmetry": "B1 (∥ a)", "relative_intensity": 100, "raman_active": true, "kinetic_energy": "Be 80%, S 20%", "motion": "stretches Be–S"}, {"frequency_cm-1": 503, "symmetry": "A1 (∥ c)", "relative_intensity": 44, "raman_active": true, "kinetic_energy": "Be 80%, S 20%", "motion": "stretches Be–S"}, {"frequency_cm-1": 544, "symmetry": "B2 (∥ b)", "relative_intensity": 95, "raman_active": true, "kinetic_energy": "Be 86%", "motion": "stretches Be–S"}, {"frequency_cm-1": 558, "symmetry": "A1 (∥ c)", "relative_intensity": 47, "raman_active": true, "kinetic_energy": "Be 84%, S 16%", "motion": "stretches Be–S"}, {"frequency_cm-1": 584, "symmetry": "B2 (∥ b)", "relative_intensity": 4, "raman_active": true, "kinetic_energy": "Be 94%", "motion": "stretches Be–S"}]}, "structure": {"cell": {"a": 3.614, "b": 7.277, "c": 5.126}, "sites": [["Zn", "2a", 0, 0.1368, 0], ["Be", "2a", 0, 0.6152, 0.0033], ["S", "2a", 0, 0.393, 0.2715], ["S", "2a", 0, 0.859, 0.2216]], "relaxed_in": "r²SCAN", "starting_structure": "a calculated one from the Alexandria database"}, "ground_state": {"method": "r²SCAN", "program": "dft", "energy_above_hull_meV_per_atom": 25, "magnetic_order": "none"}, "notes_on_the_results": {"notes": ["The second strongest line, at 544 cm⁻¹, is 95% as strong as the strongest, so a small error could make them change places.", "The Born charges, as means over directions and each element's atoms, are 1.91 for Zn, 1.77 for Be and −1.84 for S."]}, "run_times": {"this_property": ["r²SCAN DFPT Γ-point phonons, permittivity and Born charges with their ground state (8 atoms, 80 k-points, further k-points of its own for the field's response): 34 s on 16 vCPUs (Intel Xeon)."]}}